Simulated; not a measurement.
{"formula": "Cd3(SeO3)2(SeO4)", "space_group": "P2_1", "property": "relaxed structure and formation energy", "method": {"name": "r²SCAN", "program": "dft", "known_error": "On oxides and halides in our tests, it missed measured formation enthalpies by 0.07 eV per atom and volumes by 1% on average. Its competing phases and elements may have used any of our builds. Put on one zero, their energies agreed within 0.13 meV per atom in nine of ten, but about one magnetic run in fifty ended in another state."}, "notes": ["A learned potential took the relaxation's first steps, and DFT finished it. No distortion of lower symmetry was looked for, except any that an order of spins or orbitals brings, so the crystal may be unstable against one.", "The hull is built from a list of measured and predicted phases of these elements, in the same method. Most of those were relaxed by a learned potential and then loosely by DFT, which in a few left the potential's cell as it was.", "A label such as Cd1 counts that element's sites, in the structure's order.", "The formation energy is relative to hcp Cd, trigonal Se and O₂ molecules.", "Our list of phases has no other structure of this formula, so none was compared.", "The gap in r²SCAN is typically 20 to 30% too narrow, by our tests."], "values": {"formation_energy_eV_per_atom": -1.075, "energy_above_hull_meV_per_atom": 0, "cohesive_energy_eV_per_atom": 3.53, "band_gap_eV": 3.93, "gap_is_direct": true, "least_direct_gap_eV": 3.93, "density_g_per_cm3": 5.3, "volume_Å3_per_atom": 14.39, "magnetic_order": "none", "dimensions_of_bonding": 3, "is_polar": true, "nearest_neighbours_Å": {"Se–O": 1.64, "Cd–O": 2.16}, "neighbours": {"Cd1": "7 O at 2.25 to 2.69 Å [1 more O at 3.03 Å]", "Cd2": "7 O (6 at 2.21 to 2.48 and 1 at 2.87 Å) [1 more O at 3.12 Å]", "Cd3": "5 O (4 at 2.16 to 2.27 and 1 at 2.58 Å) [1 more O at 3.04 Å]", "Se1 and Se2": "3 O at 1.70 to 1.74 Å [SeO₃ trigonal pyramid]", "Se3": "4 O (1 at 1.64, 2 at 1.65 and 1 at 1.67 Å) [SeO₄ tetrahedron]", "O1, O2 and O4": "1 Se at 1.70 to 1.73 Å and 2 Cd at 2.21 to 2.31 Å", "O3": "1 Se at 1.74 Å and 3 Cd (1 at 2.32, 1 at 2.33 and 1 at 2.58 Å)", "O5": "1 Se at 1.65 Å and 2 Cd at 2.43 and 2.87 Å", "O6": "1 Se at 1.71 Å and 3 Cd (1 at 2.18, 1 at 2.50 and 1 at 2.69 Å)", "O7, O9 and O10": "1 Se at 1.64 to 1.67 Å and 1 Cd at 2.25 to 2.48 Å (Se–O–Cd 125 to 133°)", "O8": "1 Se at 1.70 Å and 2 Cd at 2.16 and 2.48 Å"}, "shortest_distances_of_other_pairs_Å": {"Cd–Se": 3.21, "Cd–Cd": 3.78}, "lowest_mixture_of_other_formulas": [{"formula": "CdSeO3", "space_group": "Pnma", "share_of_atoms": 0.625, "formation_energy_eV_per_atom": -1.119, "structure_is_from": "the Materials Project"}, {"formula": "CdSeO4", "space_group": "Cmcm", "share_of_atoms": 0.375, "formation_energy_eV_per_atom": -0.992, "structure_is_from": "the Materials Project"}], "energy_above_that_mixture_meV_per_atom": -3}, "measured": ["Measured at an unlisted temperature: a = 8.303 Å, b = 5.338 Å, c = 10.849 Å and β = 108.66° (Weil, Acta Crystallographica E, 2002; COD 2201520). The relaxed volume is 1.1% larger. In the measured cell, the relaxed fractional coordinates put every atom within 0.11 Å of its measured place.", "Measured: band gap 4.39 eV (298 K, UV-vis diffuse reflectance).", "Measured: volume 14.24 Å³/atom (293 K, diffraction)."], "structure": {"cell": {"a": 8.356, "b": 5.381, "c": 10.809, "beta": 108.68}, "sites": [["Cd", "2a", 0.006, 0, 0.3739], ["Cd", "2a", 0.0297, 0.0134, 0.8859], ["Cd", "2a", 0.3631, 0.978, 0.6989], ["Se", "2a", 0.2515, 0.4746, 0.4544], ["Se", "2a", 0.2716, 0.5366, 0.9288], ["Se", "2a", 0.3463, 0.9924, 0.2174], ["O", "2a", 0.0874, 0.3858, 0.3218], ["O", "2a", 0.117, 0.6407, 0.9884], ["O", "2a", 0.1595, 0.7063, 0.5209], ["O", "2a", 0.1596, 0.3269, 0.8123], ["O", "2a", 0.2128, 0.8503, 0.2771], ["O", "2a", 0.2201, 0.2369, 0.5498], ["O", "2a", 0.2503, 0.1548, 0.0868], ["O", "2a", 0.2588, 0.7914, 0.8327], ["O", "2a", 0.4627, 0.1841, 0.3321], ["O", "2a", 0.4713, 0.7843, 0.1829]], "relaxed_in": "r²SCAN", "before_relaxation": {"source": "a measured one from the Crystallography Open Database", "space_group": "P2_1", "cell": {"a": 8.303, "b": 5.338, "c": 10.849, "beta": 108.66}, "sites": [["Cd", "2a", 0.0038, 0, 0.3721], ["Cd", "2a", 0.0186, 0.008, 0.8827], ["Cd", "2a", 0.3634, 0.987, 0.7043], ["Se", "2a", 0.2542, 0.4749, 0.4561], ["Se", "2a", 0.2698, 0.5321, 0.926], ["Se", "2a", 0.3474, 0.9968, 0.2155], ["O", "2a", 0.0935, 0.3815, 0.3235], ["O", "2a", 0.1159, 0.6376, 0.9852], ["O", "2a", 0.1569, 0.704, 0.5177], ["O", "2a", 0.1592, 0.3163, 0.8134], ["O", "2a", 0.2173, 0.8477, 0.2755], ["O", "2a", 0.2256, 0.2377, 0.5509], ["O", "2a", 0.2474, 0.1603, 0.0876], ["O", "2a", 0.2527, 0.7799, 0.8248], ["O", "2a", 0.465, 0.1867, 0.3291], ["O", "2a", 0.4715, 0.7936, 0.1774]]}}, "notes_on_the_results": {"notes": ["Through its 7 O, Cd1 shares edges with 4 Cd and 2 Se, and corners with 3 Cd and 3 Se. Through its 7 O, Cd2 shares edges with 1 Cd and 1 Se, and corners with 4 Cd and 5 Se. Through its 5 O, Cd3 shares an edge with 1 Cd, and corners with 3 Cd (Cd–O–Cd 105 to 116°) and 5 Se. Through its 3 O, Se1 shares edges with 2 Cd, and corners with 4 Cd. Through its 3 O, Se2 shares an edge with 1 Cd, and corners with 4 Cd. Through its 4 O, Se3 shares corners with 5 Cd.", "The relaxed crystal is itself among the listed phases, one from the Materials Project, and the Materials Project or the COD lists a sample in its space group.", "No moments survive from a start with parallel spins.", "The band gap is direct, at Γ."]}, "run_times": {"relaxation_and_ground_state": ["The learned potential PET-MAD, first guess at the structure, which DFT may not use (32 atoms): 15 s on 4 vCPUs (AMD EPYC).", "r²SCAN single point, 2 runs (32 atoms): 12 s (24 k-points, spin-polarised) and 27 s (96 k-points) on 16 vCPUs (AMD EPYC).", "r²SCAN relaxation (32 atoms, 24 k-points, 6 steps): 23 s on 16 vCPUs (AMD EPYC).", "r²SCAN single point with band energies, 2 runs (32 atoms, 24 k-points): 12 s (bands at 5 k-points) and 32 s (bands at 57 k-points) on 16 vCPUs (AMD EPYC).", "Together these used 29 vCPU-minutes."]}}